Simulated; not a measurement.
{"formula": "Hg2SO4", "space_group": "P2/c", "property": "relaxed structure and ground state", "method": {"name": "r²SCAN0", "program": "dft", "in_general": "The crystal is relaxed with density functional theory in a plane-wave PAW code, using r²SCAN0, a hybrid of r²SCAN with a quarter of exact exchange, with spin. DFT starts from a learned potential's guess (PET-MAD or PET-OMat) where that lies near the starting structure, and from the starting structure too where the guess goes far. A few collinear magnetic orders are tried wherever a moment survives, and the relaxation keeps the starting symmetry unless such an order lowers it. All this is at 0 K, for perfectly ordered crystals, without zero-point energy, spin–orbit coupling, a Hubbard U or long-range dispersion forces. Here r²SCAN relaxes each crystal first and searches its magnetic orders. r²SCAN0 then relaxes it again on a coarser k-mesh, and its energy is corrected to the usual mesh by the change that r²SCAN shows between the two. In HSE06, where we tested it, that leaves an error of about 2 meV per atom in an insulator, and up to 20 in a metal. Where both functionals give a crystal no moments and a gap of over 0.15 eV, and r²SCAN shows that the coarser mesh displaces its structure, that is corrected in the same way.", "caveats": ["Here k is in the reciprocal axes of the conventional cell. r²SCAN0 is meant for wide gaps. In our tests, those that it put under 5 eV were 0.8 eV too wide on average."]}, "values": {"volume_Å3_per_atom": 16.68, "density_g_per_cm3": 7.07, "formation_energy_eV_per_atom": -1.095, "band_gap_eV": 4.16, "least_direct_gap_eV": 5.08, "magnetic_order": "none"}, "structure": {"cell": {"a": 6.301, "b": 4.442, "c": 8.351, "beta": 92.34}, "sites": [["Hg", "4g", 0.3075, 0.0615, 0.0224], ["S", "2e", 0, 0.4327, 0.25], ["O", "4g", 0.0055, 0.2317, 0.1064], ["O", "4g", 0.1936, 0.3918, 0.7612]], "relaxed_in": "r²SCAN0", "starting_structure": "a measured one from the Crystallography Open Database", "before_relaxation": {"space_group": "P2/c", "cell": {"a": 6.277, "b": 4.429, "c": 8.36, "beta": 91.7}, "sites": [["Hg", "4g", 0.3068, 0.0529, 0.0203], ["S", "2e", 0, 0.4326, 0.25], ["O", "4g", 0.0038, 0.228, 0.1058], ["O", "4g", 0.1943, 0.3901, 0.7586]]}}, "measured": ["Measured at 295 K: a = 6.277 Å, b = 4.429 Å, c = 8.360 Å and β = 91.70° (Weil, Acta Crystallographica E, 2014; COD 2239823). The relaxed volume is 0.5% larger. In the measured cell, the relaxed fractional coordinates put every atom within 0.05 Å of its measured place."], "notes_on_the_results": {"notes": ["Relaxed Hg₂SO₄: space group P2/c, 14 atoms in the primitive cell, 16.68 Å³ per atom, 7.07 g/cm³", "Neighbours: Hg has 3 O (1 at 2.19, 1 at 2.56 and 1 at 2.70 Å) and 1 Hg at 2.53 Å [HgO₃, with angles of 69, 76 and 82°; 1 more O at 2.94 Å]. S has 4 O (2 at 1.45 and 2 at 1.50 Å). O1 has 1 S at 1.50 Å and 2 Hg at 2.19 and 2.56 Å. O2 has 1 S at 1.45 Å and 1 Hg at 2.70 Å (S–O–Hg 123°).", "The strongest bonds, judged by their lengths, form chains, and the shortest contact between those is Hg–O at 2.56 Å.", "Formation energy: −1.095 eV per atom, from bcc Hg (space group Im-3m; r²SCAN0 puts this form 18 meV per atom lower than α-Hg), orthorhombic S₈ (space group Fddd) and O₂ molecules.", "Magnetism: no moments.", "r²SCAN had relaxed the crystal to 16.91 Å³ per atom.", "Band gap (r²SCAN0): 4.16 eV, indirect, from the zone-boundary point k = (0.5, 0.5, 0) to the zone-boundary point k = (0.5, 0, 0). The least direct gap is 5.08 eV, at a point near k = (0.5, 0.1, 0). On this structure r²SCAN's gap is 2.47 eV, and its least direct gap is 3.25 eV. Here k is in the reciprocal axes of the conventional cell. r²SCAN0 is meant for wide gaps. In our tests, those that it put under 5 eV were 0.8 eV too wide on average."]}, "run_times": {"this_calculation": ["r²SCAN single point, 3 runs (14 atoms): from 5 s (30 k-points) to 12 s (168 k-points) on 4 vCPUs (AMD EPYC), summing to 27 s.", "r²SCAN relaxation, 2 runs (14 atoms): 7 s (168 k-points, 2 steps) and 9 s (48 k-points, 8 steps) on 16 vCPUs (AMD EPYC).", "r²SCAN0 relaxation (14 atoms, 30 k-points, 8 steps): 61 s on 16 vCPUs (AMD EPYC).", "r²SCAN single point with band energies (14 atoms, 48 k-points, bands at 94 k-points): 6 s on 16 vCPUs (AMD EPYC).", "r²SCAN single point with band energies (14 atoms, 48 k-points, bands at 28 k-points): 8 s on 4 vCPUs (AMD EPYC).", "r²SCAN0 single point with band energies (14 atoms, 48 k-points, bands at 2 k-points): 21 s on 16 vCPUs (AMD EPYC).", "Together these used 30 vCPU-minutes."]}}